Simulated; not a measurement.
{"formula": "BaSr2AlO4F", "space_group": "I4/mcm", "property": "infrared spectrum", "method": {"name": "r²SCAN, from the harmonic vibrations at Γ and the Born charges", "program": "dft", "known_error": "In our tests of r²SCAN on 200 measured infrared and Raman lines of 41 crystals, half of the frequencies were within 1.6% and nine in ten within 7%, soft ones worst, but no intensity was compared with a measurement."}, "notes": ["By symmetry, the optical modes are 3A1g + 2B1g + 4B2g + 6Eg, seen in Raman spectra alone; 5A2u + 8Eu, seen in infrared spectra alone; and 2A1u + 3A2g + 3B1u + B2u, seen in neither.", "The lines are at their harmonic, transverse frequencies. Stability away from Γ wasn't calculated. Only some are described one by one, mostly the strongest. Intensities are areas, averaged over directions and for a mole of the formula as it's written. A relative one has the largest as 100, and is null where symmetry forbids the line. Brackets give the direction of the field that is absorbed. Only the main shares of the kinetic energy are given. A line with no motion named may still stretch bonds.", "The remaining notes are on the crystal's structure and ground state.", "The gap in r²SCAN is typically 20 to 30% too narrow, by our tests."], "caution": "Some of these results are doubtful; see the notes after them.", "values": {"infrared_active_lines": 13, "strongest_line_cm-1": 181, "its_intensity_km_per_mol": 1426, "total_intensity_km_per_mol": 4914, "highest_polar_longitudinal_frequency_cm-1": 796, "lines": [{"frequency_cm-1": 81, "symmetry": "Eg", "relative_intensity": null, "raman_active": true, "kinetic_energy": "Ba 84%, Sr 16%"}, {"frequency_cm-1": 137, "symmetry": "A2u (∥ c)", "relative_intensity": 5, "raman_active": false, "kinetic_energy": "Ba 66%"}, {"frequency_cm-1": 181, "symmetry": "Eu (⊥ c)", "relative_intensity": 100, "raman_active": false, "kinetic_energy": "O 52%, Sr 25%", "motion": "shifts AlO₄ groups"}, {"frequency_cm-1": 203, "symmetry": "Eu (⊥ c)", "relative_intensity": 6, "raman_active": false, "kinetic_energy": "O 91%", "motion": "turns AlO₄ groups"}, {"frequency_cm-1": 213, "symmetry": "A2u (∥ c)", "relative_intensity": 55, "raman_active": false, "kinetic_energy": "O 51%, Sr 40%"}, {"frequency_cm-1": 423, "symmetry": "Eu (⊥ c)", "relative_intensity": 28, "raman_active": false, "kinetic_energy": "O 58%, Al 37%", "motion": "bends AlO₄ groups"}, {"frequency_cm-1": 448, "symmetry": "A2u (∥ c)", "relative_intensity": 6, "raman_active": false, "kinetic_energy": "O 65%, Al 32%", "motion": "bends AlO₄ groups"}, {"frequency_cm-1": 685, "symmetry": "Eu (⊥ c)", "relative_intensity": 81, "raman_active": false, "kinetic_energy": "O 63%, Al 36%", "motion": "stretches Al–O antisymmetrically"}, {"frequency_cm-1": 726, "symmetry": "A2u (∥ c)", "relative_intensity": 52, "raman_active": false, "kinetic_energy": "O 52%, Al 48%", "motion": "stretches Al–O antisymmetrically"}, {"frequency_cm-1": 730, "symmetry": "B2g", "relative_intensity": null, "raman_active": true, "kinetic_energy": "O 56%, Al 44%", "motion": "stretches Al–O antisymmetrically"}], "all_absorbing_lines_cm-1": [102, 137, 169, 181, 203, 213, 223, 263, 281, 423, 448, 685, 726], "their_relative_intensities": [3, 5, 0, 100, 6, 55, 2, 5, 3, 28, 6, 81, 52]}, "structure": {"cell": {"a": 6.901, "c": 11.207}, "sites": [["Ba", "4a", 0, 0, 0.25], ["Sr", "8h", 0.1688, 0.6688, 0], ["Al", "4b", 0, 0.5, 0.25], ["O", "16l", 0.1384, 0.6384, 0.3535], ["F", "4c", 0, 0, 0]], "relaxed_in": "r²SCAN", "starting_structure": "a calculated one from the Materials Cloud three-dimensional crystals database, as copied in the data set Massive Atomic Diversity"}, "ground_state": {"method": "r²SCAN", "program": "dft", "energy_above_hull_meV_per_atom": 0, "magnetic_order": "none"}, "notes_on_the_results": {"notes": ["The second strongest line, at 685 cm⁻¹, is 81% as strong as the strongest, so a small error could make them change places.", "The Born charges, as means over directions and each element's atoms, are 2.62 for Ba, 2.48 for Sr, 2.41 for Al, −2.15 for O and −1.39 for F."]}, "run_times": {"this_property": ["r²SCAN DFPT Γ-point phonons, permittivity and Born charges with their ground state (18 atoms, 32 k-points, 64-point k-mesh for the field's response in a reduced basis): 1.7 min on 16 vCPUs (AMD EPYC)."]}}